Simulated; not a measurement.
{"formula": "NaLiHSiB3O8", "space_group": "P2_1/c", "property": "relaxed structure and ground state", "method": {"name": "vdW-DF-cx", "program": "VASP 6.6.1", "in_general": "The crystal is relaxed with density functional theory in VASP, a plane-wave PAW code, using vdW-DF-cx, a nonlocal van der Waals functional, with spin. DFT starts from a learned potential's guess (PET-MAD or PET-OMat) where that lies near the starting structure, and from the starting structure too where the guess goes far. A few collinear magnetic orders are tried wherever a moment survives, and the relaxation keeps the starting symmetry unless such an order lowers it. All this is at 0 K, for perfectly ordered crystals, without zero-point energy, spin–orbit coupling or a Hubbard U. VASP gives the energies, forces and stresses, and our own optimiser moves the atoms and the cell, with the stress corrected for the finite cutoff."}, "values": {"volume_Å3_per_atom": 10.0, "density_g_per_cm3": 2.43, "formation_energy_eV_per_atom": -2.403, "band_gap_eV": 5.45, "least_direct_gap_eV": 5.45, "magnetic_order": "none"}, "structure": {"cell": {"a": 6.762, "b": 13.92, "c": 7.698, "beta": 124.12}, "sites": [["Na", "4e", 0.0302, 0.0087, 0.2433], ["Li", "4e", 0.4553, 0.1971, 0.1305], ["H", "4e", 0.3054, 0.6139, 0.0467], ["Si", "4e", 0.0473, 0.7475, 0.709], ["B", "4e", 0.229, 0.1514, 0.6832], ["B", "4e", 0.3223, 0.6501, 0.5838], ["B", "4e", 0.4605, 0.0061, 0.7119], ["O", "4e", 0.0227, 0.153, 0.7056], ["O", "4e", 0.1268, 0.6579, 0.3603], ["O", "4e", 0.1839, 0.2228, 0.5216], ["O", "4e", 0.2439, 0.0519, 0.6161], ["O", "4e", 0.2804, 0.716, 0.7107], ["O", "4e", 0.3209, 0.5468, 0.6459], ["O", "4e", 0.4491, 0.1729, 0.8827], ["O", "4e", 0.4647, 0.5902, 0.1598]], "relaxed_in": "vdW-DF-cx", "starting_structure": "a measured one from the Crystallography Open Database", "before_relaxation": {"space_group": "P2_1/c", "cell": {"a": 6.762, "b": 13.802, "c": 7.688, "beta": 124.09}, "sites": [["Na", "4e", 0.0267, 0.0094, 0.2456], ["Li", "4e", 0.462, 0.1995, 0.1383], ["H", "4e", 0.301, 0.6007, 0.064], ["Si", "4e", 0.0378, 0.7461, 0.7048], ["B", "4e", 0.2096, 0.1602, 0.6623], ["B", "4e", 0.308, 0.6507, 0.584], ["B", "4e", 0.471, 0.0022, 0.714], ["O", "4e", 0.0267, 0.1517, 0.7127], ["O", "4e", 0.115, 0.6584, 0.3491], ["O", "4e", 0.1843, 0.2241, 0.5105], ["O", "4e", 0.2543, 0.0506, 0.6239], ["O", "4e", 0.2673, 0.7182, 0.7102], ["O", "4e", 0.3154, 0.544, 0.648], ["O", "4e", 0.4511, 0.1725, 0.8802], ["O", "4e", 0.4701, 0.5949, 0.1638]]}}, "measured": ["Measured at 298 K: a = 6.762 Å, b = 13.802 Å, c = 7.688 Å and β = 124.09° (Whitfield et al., Acta Crystallographica B, 2007; COD 2102838). The relaxed volume is 0.9% larger. In the measured cell, the relaxed fractional coordinates put every atom but H within 0.19 Å of its measured place, and every H within 0.24 Å. A measured place of H is often rough, above all where it was found with X-rays, which hardly see H and put it too near the atom that it is bonded to."], "notes_on_the_results": {"notes": ["Relaxed NaLiHSiB₃O₈: space group P2_1/c, 60 atoms in the primitive cell, 10.00 Å³ per atom, 2.43 g/cm³", "Neighbours: Na has 6 O at 2.26 to 2.75 Å [2 more O at 3.20 to 3.26 Å]. Li has 4 O at 1.89 to 2.03 Å [LiO₄, with angles of 101 to 123°; 1 more O at 2.67 Å]. H has 1 O at 0.99 Å, and faces 1 O at 2.04 Å (O–H···O 174°). Si has 4 O (2 at 1.63, 1 at 1.64 and 1 at 1.65 Å) [SiO₄ tetrahedron, angles 106 to 114°]. B1 and B2 have 4 O at 1.45 to 1.52 Å. B3 has 3 O (2 at 1.37 and 1 at 1.40 Å). O1 and O2 have 1 B at 1.47 to 1.50 Å, 1 Si at 1.64 to 1.65 Å (B–O–Si 123 to 128°) and 1 Na at 2.26 to 2.35 Å. O3 and O5 have 1 B at 1.48 Å, 1 Si at 1.63 Å (B–O–Si 135°) and 1 Li at 1.89 to 1.92 Å. O4 and O6 have 2 B at 1.37 to 1.52 Å (117 to 120° apart) and 2 Na at 2.46 to 2.75 Å. O7 has 2 B at 1.45 Å (120° apart) and 1 Li at 1.91 Å. O8 has 1 H at 0.99 Å, 1 B at 1.40 Å and 1 Li at 2.03 Å. The shortest Li–Si distance is 2.96 Å, Na–B 3.03 Å, Na–Si 3.48 Å, Na–Na 3.54 Å and Si–Si 3.85 Å.", "DFT ends in this structure both from the starting structure and from a learned potential's guess.", "Formation energy: −2.403 eV per atom, from bcc Na (space group Im-3m), bcc Li (space group Im-3m), H₂ molecules, Si (space group Fd-3m), α-rhombohedral B (space group R-3m) and O₂ molecules.", "Magnetism: no moments survive from a start with parallel spins.", "Band gap (vdW-DF-cx): 5.45 eV, direct, at Γ."]}, "run_times": {"this_calculation": ["The learned potential PET-MAD, first guess at the structure, which DFT may not use (60 atoms): 22 s on 4 vCPUs (AMD EPYC).", "VASP, vdW-DF-cx single point, 3 runs (60 atoms): from 3.9 min (8 k-points, spin-polarised, light settings) to 8.3 min (40 k-points) on 32 vCPUs, summing to 17 min.", "The learned potential PET-OMat, finite-difference Hessian to precondition DFT's relaxation, 2 runs (60 atoms): 22 to 24 s each on 4 vCPUs (AMD EPYC).", "VASP, vdW-DF-cx relaxation, 2 runs (60 atoms): 10 min (8 k-points, 4 steps) and 37 min (6 k-points, 11 steps) on 32 vCPUs (AMD EPYC).", "VASP, vdW-DF-cx single point with band energies (60 atoms, 18 k-points, bands at 79 k-points): 18 min on 32 vCPUs (AMD EPYC).", "Together these used 44 vCPU-hours."]}}